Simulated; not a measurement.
{"formula": "Ba2TiS4", "space_group": "I4/mmm", "property": "band gap", "method": {"name": "HSE06, without phonons or spin–orbit coupling, but for the values that name the coupling", "program": "dft", "known_error": "In our tests on 27 semiconductors to which it gave under 1 eV, HSE06 missed the measured gap by 0.2 eV on average."}, "notes": ["The change that spin–orbit coupling makes to the gap is from HSE06 made self-consistent with it.", "Coordinates of k are in the reciprocal axes of the conventional cell."], "values": {"band_gap_eV": 0.63, "gap_type": "indirect", "valence_top_at": "zone-boundary point k = (0.5, 0.5, 0.5)", "conduction_bottom_at": "Γ", "least_direct_gap_eV": 0.82, "least_direct_gap_at": "Γ", "band_gap_with_spin_orbit_eV": 0.63, "valence_top_with_spin_orbit_at": "zone-boundary point k = (0.5, 0.5, 0)", "least_direct_gap_with_spin_orbit_eV": 0.78}, "structure": {"cell": {"a": 4.749, "c": 15.67}, "sites": [["Ba", "4e", 0, 0, 0.3576], ["Ti", "2a", 0, 0, 0], ["S", "4c", 0, 0.5, 0], ["S", "4e", 0, 0, 0.1591]], "relaxed_in": "r²SCAN+rVV10", "starting_structure": "a calculated one from the Alexandria database"}, "ground_state": {"method": "r²SCAN+rVV10", "program": "dft", "energy_above_hull_meV_per_atom": 18, "band_gap_eV": 0.15, "magnetic_order": "none"}, "notes_on_the_results": {"notes": ["The remaining notes are on the crystal's structure and ground state.", "The crystal lies 18 meV per atom above another structure of this formula, a measured one (COD 1530516) in space group Pnma."]}, "run_times": {"this_property": ["HSE06 single point with band energies, 2 runs (7 atoms, 147 k-points): 13 s (bands at 3 k-points) and 17 s (bands at 5 k-points) on 16 vCPUs (Intel Xeon).", "HSE06 single point (7 atoms, 147 k-points): 14 s on 16 vCPUs (AMD EPYC).", "r²SCAN+SOC single point with band energies (7 atoms, 64 k-points, with a search for the band edges over many further k-points): 7 s on 16 vCPUs (AMD EPYC).", "HSE06+SOC single point with band energies, 2 runs (7 atoms, 147 k-points): 1.7 min (bands at 3 k-points) and 2.0 min (bands at 2 k-points) on 16 vCPUs (AMD EPYC).", "r²SCAN single point, 2 runs (7 atoms): 6 s (75 k-points) and 11 s (243 k-points) on 4 vCPUs (Intel Xeon).", "r²SCAN single point with band energies, 2 runs (7 atoms, 147 k-points): 7 s (bands at 22 k-points) and 14 s (bands at 88 k-points) on 4 vCPUs (Intel Xeon).", "Together these used 76 vCPU-minutes."]}}